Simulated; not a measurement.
{"formula": "Ru2Ge3", "space_group": "Pbcn", "property": "point defect", "of": {"defect": "Ge vacancy", "site": ["Ge", "8d", 0.1749, 0.0666, 0.5878]}, "method": {"name": "DD-RSH-CAM supercell at one k-point, with the atoms relaxed from where r²SCAN left them after a search in PBEsol, and corrected for its size, with r²SCAN's changes of energy in a larger supercell of 160 atoms", "program": "VASP 6.6.1, with our DFT code for the band gap and the permittivities, and pydefect 0.10.1 for the correction", "known_error": "This sort of defect wasn't checked systematically, but donors' levels deeper than 0.1 eV were 0.4 eV from measured ones on average, and anion vacancies' 0.2 eV; those tests had no larger supercell and no relaxation in the hybrid."}, "notes": ["An element's sites are numbered in the order in which the structure lists them.", "The remaining notes are on the crystal's structure and ground state.", "In an intermetallic compound, boride, carbide or silicide of a transition metal, the gap in r²SCAN can be too wide as well as too narrow."], "caution": "Some of these results are doubtful; see the notes after them.", "structure": {"cell": {"a": 11.462, "b": 9.248, "c": 5.726}, "sites": [["Ru", "4c", 0, 0.0434, 0.25], ["Ru", "4c", 0, 0.5741, 0.25], ["Ru", "8d", 0.2462, 0.1877, 0.2414], ["Ge", "8d", 0.074, 0.2158, 0.9591], ["Ge", "8d", 0.1344, 0.3989, 0.4025], ["Ge", "8d", 0.1749, 0.0666, 0.5878]], "relaxed_in": "r²SCAN", "starting_structure": "a calculated one from the Materials Project"}, "values": {"host_band_gap_eV": 0.64}, "ground_state": {"method": "r²SCAN", "program": "our DFT code", "energy_above_hull_meV_per_atom": 0, "magnetic_order": "none"}, "notes_on_the_results": {"notes": ["Those differ slightly, which adds to the error of any difference between the runs, and can by itself fail a check.", "Charges from +2 to −4 were calculated, in a supercell of 80 atoms whose images lie 10.9 Å apart. There, at one mean-value k-point, away from Γ, VASP relaxed 52 defect structures with PBEsol, and then, with r²SCAN, the best at each charge that the defect held. A relaxation stops, often at its first step in the second functional, once it is predicted to gain under 4 meV more in the first or 8 meV in the second, and that gain is counted. One that runs out of steps may have up to 50 meV left. The size correction (after Kumagai and Oba) uses a static permittivity of 57 to 106 by axis, from our DFT code's perturbation theory with r²SCAN. That functional gives this crystal a direct gap of only 0.53 eV, so the permittivity is a rough one, from a coarse k-mesh that avoids the points of high symmetry. Each of three sites of Ge had its own search through the charges. The numbers here are for the site Ge3, on which the defect costs least in r²SCAN, to within 0.1 eV, in mid-gap.", "VASP then relaxed the perfect cell and seven of the defect's structures in DD-RSH-CAM, on the same lattice. The perfect cell's atoms moved by up to 0.01 Å, which gained 0.01 eV, and the defect's structures were given the same moves beforehand. The valence-band top is the perfect cell's highest level, moved by r²SCAN's step from its k-point to the true top, and the gap of 0.6 eV is DD-RSH-CAM's by our DFT code. DD-RSH-CAM's share of exact exchange falls from 100% at short range to 4% at long range, which is the inverse of the crystal's electronic permittivity, and is half way between at 0.3 Å. Where a band edge is made of d levels whose shell isn't full, DD-RSH-CAM's gap can be far too wide: by 1 to 3 eV in the monoxides from MnO to NiO (Liu et al., 2020, J. Phys.: Condens. Matter 32, 015502). In our tests it is 0.7 eV too wide in TiO₂, whose shell is empty, and in LiCoO₂, whose cobalt has no moment, it is 6.5 eV where HSE06 gives 4.2.", "With r²SCAN, VASP also relaxed the states that are stable or nearly so in a larger supercell, of 160 atoms whose images lie 14.7 Å apart, and corrected them likewise. That changed their energies by −0.05 eV at −2 and −0.10 eV at −4. DD-RSH-CAM wasn't run in that cell, and its energies at those charges are given the same changes.", "As the Fermi level rises through the gap, the defect's charge seems to go from 0 to −1, then −2, then −3, then −4. (0/−1) isn't settled: at a charge of 0, a further hole may well be held like the one before it, but this method can't show by how much. (−1/−2) isn't settled: at a charge of −1, a further hole may well be held like the one before it, but this method can't show by how much. (−2/−3) isn't settled: at a charge of −2, a further hole may well be held like the one before it, but this method can't show by how much. (−3/−4) isn't settled: at a charge of −3, its hole might trap itself in so polar a crystal, and no distortion that would trap it was calculated. It isn't known whether the defect can turn positive.", "Counting from the valence-band top, the study from r²SCAN's energies, in HSE06's gap of 0.9 eV, has (0/−1) not settled; (−1/−2) not settled; (−2/−3) not settled; (−3/−4) not settled. Not all of that study's levels are settled.", "At a charge of −4, its 5 nearest Ru (at first 2.42 to 2.79 Å away) move about 0.05 Å outwards, and its 4 nearest Ge (at first 2.78 to 2.95 Å away) move by 0.1 to 0.5 Å inwards.", "The defect's own relaxation in DD-RSH-CAM gained 0.03 eV at +2, 0.07 eV at +1, 0.04 eV at 0, 0.02 eV at −2 and 0.01 eV at −4.", "The levels on the other sites are only for information, and are from r²SCAN's energies in the first supercell, counted from HSE06's valence-band top. On Ge1 it costs 0.46 eV more in mid-gap, and has (0/−1) not settled; (−1/−2) not settled; (−2/−4) unsettled at 0.23 eV. On Ge2 it costs 0.27 eV more in mid-gap, and has (0/−1) not settled; (−1/−2) not settled; (−2/−4) unsettled at 0.08 eV. So a lower state on another site may have been missed.", "These further numbers aren't settled. States at a charge of −1 and −3 aren't counted, since a carrier is held only weakly or loosely, and a distortion that wasn't calculated might trap it. If they are counted, then by DD-RSH-CAM's own states, at +2, +1, 0, −1, −2, −3 and −4, (−1/−2) lies 0.20 eV inside the valence band, (0/−1) lies 0.14 eV inside the valence band, (−3/−4) lies 0.10 eV inside the valence band, the metastable (−2/−3) lies 0.00 eV above the valence-band top, the uncounted state at a charge of −3 misses being stable by 0.10 eV and the uncounted state at a charge of −1 misses being stable by 0.30 eV. The energy of so spread a hole depends on the cell. At its one k-point, the perfect crystal's highest filled level lies 0.45 eV below the valence-band top, and the hole gains up to 0.08 eV by exchange with itself."]}, "run_times": {"this_property": ["Our DFT code, r²SCAN DFPT permittivity and Born charges with their ground state (40 atoms, 72 k-points, further k-points of its own for the field's response): 7.0 min on 16 vCPUs (AMD EPYC).", "Our DFT code, RPA@r²SCAN dielectric matrix at one q-point with its ground state (40 atoms, 2 k-points, 2,532 empty bands, 100 eV screening cutoff): 4.2 min on 16 vCPUs (AMD EPYC).", "Our DFT code, DD-RSH-CAM single point (40 atoms, 16 k-points): 5.7 min on 32 vCPUs (AMD EPYC).", "Our DFT code, DD-RSH-CAM's screened stand-in single point with band energies (40 atoms, 16 k-points, bands at 4 k-points): 8.1 min on 32 vCPUs (AMD EPYC).", "Our DFT code, r²SCAN single point (40 atoms, 16 k-points): 32 s on 4 vCPUs (AMD EPYC).", "Our DFT code, HSE06 single point with band energies (40 atoms, 16 k-points, bands at 4 k-points): 6.2 min on 32 vCPUs (AMD EPYC).", "Our DFT code, r²SCAN single point with band energies (40 atoms, 32 k-points, bands at 4 k-points): 18 s on 16 vCPUs (AMD EPYC).", "Our DFT code, r²SCAN DFPT permittivity and Born charges with their ground state (40 atoms, 16 k-points): 25 min on 16 vCPUs (AMD EPYC).", "Our DFT code, r²SCAN DFPT Γ-point phonons with their ground state (40 atoms, 16 k-points): 6.5 h on 16 vCPUs (AMD EPYC).", "pydefect, finite-size charge corrections, 72 runs: 2 to 4 s each on 4 vCPUs, summing to 2.6 min.", "Its runs, timed or not, include those on the perfect crystal, and the semilocal search for the defect's structures."]}}